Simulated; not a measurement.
{"material": "amorphous Sb₃₄Ge₂₄As₁₁Te₃₁", "family": "selector and phase-change alloys", "design": {"base": "Sb", "second": "Te", "second_percent": 31, "third": "Ge", "third_percent": 24, "fourth": "As", "fourth_percent": 11}, "nominal_atomic_percent": {"As": 11.0, "Ge": 24.0, "Sb": 34.0, "Te": 31.0}, "method": "A learned potential (a NEP) cooled 6 melts of about 100 atoms (starting temperature 1200 K) at 0.7 K/ps, under 0.3 GPa, and another, PET-MAD, annealed them. r²SCAN+rVV10 then relaxed each glass's atoms and volume at 0 K. The melts were cooled under a load, which was chosen to bring six trial glasses near their measured densities. So fast a quench leaves more disorder than a real glass has, and the composition may really crystallise or unmix. The cells were relaxed in r²SCAN+rVV10 at one k-point, without spin, first by VASP and then more tightly by our DFT code, which moved a cell's atoms by up to 0.51 Å. The density, the neighbours, the spectrum and HSE06's levels are our DFT code's, of the cells as it left them. The moduli, the formation energy and any dielectric constant are VASP's, of the cells as VASP had left them. A cell counts as relaxed if no force is over 0.15 eV/Å. A learned potential proposes how the ions follow a strain or a field, and directions in which it slides are pinned. That can leave one cell's modulus a fifth too high. The moduli are Voigt's averages, an upper bound. Neighbours are counted within 0.4 Å of the sum of their covalent radii but not across four-membered rings, and their means are over the atoms. The mean bond length averages each kind of bond's median. The formation energy is from the elements' crystals and molecules, whose runs had their own cutoff and k-meshes, with no correction. The electrons' responses are plain r²SCAN's. The spectrum is our DFT code's, of independent electrons on a 2×2×2 mesh, with the empty bands raised by HSE06's shift. Tauc's line is fitted where α is 100,000 to 400,000 per cm. The index is at 1550 nm, from that spectrum alone. The index leaves out the defects' absorption, below the Tauc gap or under 0.25 eV in r²SCAN. A nearly gapless cell's index can be a fifth from the others'. In plain r²SCAN the mean gap of the cells is 0.41 eV at Γ, but 0.15 eV on the spectrum's mesh, so a gap at Γ can overstate a cell's band gap.", "check_against_measurements": {"summary": "Against measurements on chalcogenide films and glasses, this method's mean error, and its root-mean-square error in a change, were: density 3% low and 4% (32 cases, and 1 with no value); Young's modulus 14% low and 20% (32 cases); index 7% high and 11% (18 cases); dielectric constant κ 4% high and 24% (8 cases, and 2 with no value); Tauc gap 22% low and 29% (27 cases). Over amorphous materials of all sorts, they were 1% high and 2% for 50 bond lengths, and 1% high and 13% for 53 coordination numbers. Between like materials the Tauc gap did no better than predicting no change. There were too few cases to judge dielectric constant κ. No formation energy or thermal conductivity was compared. The check didn't have our DFT code's relaxation, spectra and levels, so the errors with those are untested.", "properties": {"density": {"bar": "met", "least_change_taken_as_resolved": "10%"}, "Young's modulus": {"bar": "missed, with an error in a change of 20%, against a bar of 13% and 44% for predicting no change", "least_change_taken_as_resolved": "22%"}, "refractive index": {"bar": "missed, with an error in a change of 11%, against a bar of 3.5% and 22% for predicting no change", "least_change_taken_as_resolved": "13%"}, "mean bond length": {"bar": "missed, with an error in a change of 2.7% among films, against a bar of 2% and 22% for predicting no change", "least_change_taken_as_resolved": "4%"}, "mean coordination number": {"bar": "missed, with an error in a change of 13% (15% among films), against a bar of 10% and 69% for predicting no change", "least_change_taken_as_resolved": "17%"}}, "failed": {"Tauc gap, between like materials": "an error in a change of 29%, against a bar of 9% and 24% for predicting no change"}}, "density_g_per_cm3": {"mean": 5.734, "standard_error": 0.055, "cells": 6}, "youngs_modulus_gpa": null, "refractive_index": {"mean": 5.32, "standard_error": 0.165, "cells": 6}, "tauc_gap_ev": {"mean": 0.32, "standard_error": 0.059, "cells": 6}, "mean_coordination": {"mean": 3.053, "standard_error": 0.024, "cells": 6}, "mean_bond_length_angstrom": {"mean": 2.728, "standard_error": 0.009, "cells": 6}, "formation_energy_ev_per_atom": {"mean": 0.085, "standard_error": 0.003, "cells": 6}, "reuss_lower_bound_on_youngs_modulus_gpa": null, "neighbours": {"As": {"As": {"number": 0.333, "median_distance_angstrom": 2.473}, "Ge": {"number": 1.333, "median_distance_angstrom": 2.489}, "Sb": {"number": 1.53, "median_distance_angstrom": 2.701}, "Te": {"number": 0.091, "median_distance_angstrom": 2.634}}, "Ge": {"As": {"number": 0.611, "median_distance_angstrom": 2.489}, "Ge": {"number": 0.792, "median_distance_angstrom": 2.506}, "Sb": {"number": 0.847, "median_distance_angstrom": 2.707}, "Te": {"number": 1.507, "median_distance_angstrom": 2.683}}, "Sb": {"As": {"number": 0.495, "median_distance_angstrom": 2.701}, "Ge": {"number": 0.598, "median_distance_angstrom": 2.707}, "Sb": {"number": 1.147, "median_distance_angstrom": 2.912}, "Te": {"number": 0.956, "median_distance_angstrom": 2.883}}, "Te": {"As": {"number": 0.032, "median_distance_angstrom": 2.634}, "Ge": {"number": 1.167, "median_distance_angstrom": 2.683}, "Sb": {"number": 1.048, "median_distance_angstrom": 2.883}, "Te": {"number": 0.022, "median_distance_angstrom": 3.057}}}, "spectrum": {"note": "Near and below the gap it includes the defect states that so fast a quench leaves. There one cell's transition can dominate, and so coarse a mesh can exaggerate it. Points that those lowest transitions dominate are left out.", "photon_energy_ev": [0.8, 1.3, 1.8, 2.3, 2.8, 3.3], "epsilon_2": [13.23, 17.715, 20.893, 21.272, 20.222, 18.093]}, "each_cells_hse06_gap_between_levels_at_gamma_ev": [0.514, 0.82, 0.41, 0.599, 0.494, 0.64], "hse06_shift_of_the_spectrum_ev": 0.219, "each_cells_refractive_index": [5.469, 4.904, 5.808, 5.127, 5.729, 4.894], "notes_on_the_results": {"why_null": "Values of youngs_modulus_gpa and reuss_lower_bound_on_youngs_modulus_gpa that aren't known to be sound are left out.", "remarks": ["Cell 1 gave no response to a field. As VASP had left it, its gap in r²SCAN is under 0.25 eV, which is too narrow for a finite field.", "Cell 3 gave no response to a field. As VASP had left it, its gap in r²SCAN is under 0.25 eV, which is too narrow for a finite field.", "Cell 4 gave no response to a field. As VASP had left it, its gap in r²SCAN is under 0.25 eV, which is too narrow for a finite field.", "HSE06's highest filled and lowest empty levels at Γ may be a defect's.", "HSE06's shift is how much further apart it puts the six levels on each side of the gap, on average, than r²SCAN does.", "Tauc's line is fitted to the cells' mean r²SCAN spectrum of independent electrons, raised by HSE06's shift, where α is 100,000 to 400,000 cm⁻¹.", "The cells that have a spectrum have a mean density of 5.734 g/cm³.", "These cells' mean spectrum absorbs at the index's wavelength (α is about 100,000 cm⁻¹), so that figure is the real part."]}, "run_times": ["melt and quench on a learned NEP in LAMMPS, and an anneal on PET-MAD-S 1.6, 6 runs (97 to 103 atoms): 742 to 924 s each on 4 vCPUs (AMD EPYC, Intel Xeon).", "r²SCAN+rVV10 relaxation in our DFT code, 6 runs (97 to 103 atoms): 62 to 294 s each on 8 vCPUs (AMD EPYC, Intel Xeon).", "r²SCAN optical spectrum and HSE06 levels in our DFT code, 6 runs (97 to 103 atoms): 125 to 312 s each on 16 vCPUs (AMD EPYC, Intel Xeon)."]}